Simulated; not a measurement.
{"title": "On bare rutile TiO₂(110), one Ti atom takes 2 Me₂amd", "sort": "removal by an acid", "process": "A model of a step in thermal atomic layer etching. Materials and reagents are varied systematically, so this pair needn't be a known or workable etch.", "surface": "bare rutile TiO₂(110). The reacting atom is one of the top Ti atoms, chosen for its low coordination. It starts with 5 O as neighbours.", "notation": "Each energy is that of its equation's right side less the left, so it's negative where energy is released. What isn't in square brackets is a gas. Me₂amd is N,N'-dimethylacetamidinate.", "series": [{"series": "On oxides, a metal atom takes 2 Me₂amd", "what_changes": "the surface", "here": "bare rutile TiO₂(110)"}, {"series": "On the (110) face of a rutile dioxide, a metal atom takes 2 Me₂amd", "what_changes": "the compound", "here": "TiO₂"}, {"series": "On bare rutile TiO₂(110), one Ti atom takes 2 of an anionic ligand", "what_changes": "the ligand", "here": "Me₂amd"}, {"series": "On bare rutile TiO₂(110), one Ti atom takes one Me₂amd after another", "what_changes": "their number", "here": 2}], "method": {"slab": "The slab was cut from the bulk crystal, with 3 trilayers, of which the lowest is held. Its back has split water, which stands in for the crystal below. For this record DFT relaxed all but the 54 held atoms of the slab's 126 (Ti₃₆H₁₂O₇₈), in a periodic cell of 10.97 by 10.97 Å at 72° (1.15 nm²) that is 30 Å high.", "dft": "Plane-wave PAW DFT in our DFT code, with a cutoff of 570 eV (around which the plane waves fade out), the Γ point alone, Gaussian smearing of 0.02 eV and a dipole correction. Each gas is one molecule in a box, at the same cutoff. Structures were converged on r²SCAN+rVV10's own forces, to 0.03 eV/Å unless a doubt says otherwise, by our optimiser, in which a learned potential only chooses the next point. Each energy is then a single point with a search for lower electronic states, magnetic ones included. The values in HSE06-D3(BJ), rev-vdW-DF2, RPBE and ωB97M-V are such single points on r²SCAN+rVV10's structures, and not those methods' own minima or saddles. RPBE has no dispersion term, so can put a state that dispersion binds, as it does a large adsorbed molecule, far too high.", "search": "Each changed surface was searched with the potential PET-MAD-S 1.6, learned from r²SCAN without spin, with D3(BJ) added, in 432 to 528 relaxations from random starts, short hot dynamics, ligands placed anew, hops of anions and hops of protons. Only forms in which every ligand is whole and bonded to the reacting atom, and no other metal atom has moved by over 1.6 Å, were counted. Those counts include a deeper search, from new starts and with more moves of anions, for the surface with 1 Me₂amd on its Ti atom and 1 H on its O atoms and the surface with 2 Me₂amd on its Ti atom and 2 H on its O atoms. Molecules' shapes and spins were searched with the learned potential OrbMol-v2. DFT relaxed the lowest one or few of each, and its own lowest is given. A lower form may exist."}, "known_errors": ["This sort missed our check against whether acetylacetone etches oxide powders continuously, a little or not at all, which tests only an order. Over 9 cases, the energy of an atom's whole removal from one flat face in r²SCAN+rVV10 put 7 of 20 like pairs (35%) in the measured order, where the mark was 75% and chance gives 50%. So these energies alone don't tell which oxides an acid etches. No other acid was tested. Split afterwards, 4 of 6 pairs of one valence were right, but only 3 of the other 14. The likely reason is that these energies lack the entropy of the gas that is used up, and so favour a metal that takes more ligands.", "A search with twice the effort and another seed led DFT to a form of one of the changed surfaces over 0.1 eV lower in 11 of 46 repeated cases (by up to 1.33 eV). Those repeats were made without any deeper search. On halides, slabs with 1.5 to 2.1 times the atoms changed 12 cases' energies by 0.076 eV on average (2.1% of their mean size), and by at most 0.22. VASP, on the same structures and where it found the same total moments, changed 26 cases' energies by 0.035 eV on average (1.3% of their mean size), and by at most 0.18. A finer k-mesh changed 24 cases' energies by 0.007 eV on average (0.2% of their mean size), and by at most 0.08.", "With two or more ligands on the atom, one search alone can miss a far lower form. ", "Molecules and crystals passed our check of the changes between like cases, against measured or tabulated enthalpies, which include the vibrations that these energies lack. r²SCAN+rVV10's mean errors, with their shares of the enthalpies' mean size, were 0.17 eV (5%) for 19 sublimations of halides, 0.10 eV (9%) for 13 gaseous dimers and adducts, 0.31 eV (33%) for 9 gas reactions that each exchange two to four F for Cl (half of it from InF₃ alone) and 0.33 eV (35%) for 4 reactions that form gaseous acetylacetonates. In the first two groups its values mostly lie above the enthalpies. On r²SCAN+rVV10's structures the four shares were 4, 8, 50 and 52% in HSE06-D3(BJ); 11, 10, 39 and 46% in rev-vdW-DF2; 43, 42, 41 and 53% in RPBE; 4, 5, 35 and 24% in ωB97M-V.", "Energies are electronic ones, extrapolated to no smearing, with no zero-point, thermal or entropy terms and no spin–orbit coupling. They hold for this slab and coverage, and the slab's size wasn't varied for this case.", "These are differences between minima. No barrier was calculated, nor any decomposition of the ligands, and each gas is the one written molecule, though some would condense or form larger ones."], "doubts": ["Some of these results are doubtful; see the notes after them."], "values": [{"quantity": "energy to take up the last ligand from its acid", "definition": "[the surface with 1 Me₂amd on its Ti atom and 1 H on its O atoms] + H(Me₂amd) → [the surface with 2 Me₂amd on its Ti atom and 2 H on its O atoms]", "eV": {"r²SCAN+rVV10": -0.33, "HSE06-D3(BJ)": -0.21, "rev-vdW-DF2": -0.14, "RPBE": 1.71, "ωB97M-V": -0.4}, "agreement": "The 4 methods with dispersion agree on the sign, and span 0.26 eV, or 79% of r²SCAN+rVV10's value. RPBE, without dispersion, has the opposite sign to r²SCAN+rVV10."}], "notes": ["In the search for the surface with 2 Me₂amd on its Ti atom and 2 H on its O atoms, the learned potential met a form 1.66 eV below its own lowest, in which a ligand broke up or bonded to another atom than a metal's, and which DFT didn't calculate. That form was passed over, so the state may be metastable."], "states": {"about": "All of these are r²SCAN+rVV10's, unless a key names another method. An atom's number is its place in the cell, and a bonded neighbour is any atom within about 1.3 times the sum of the covalent radii. A slab's gap and edges are those of the whole thin slab at its k-points, surface states and underside included, so they aren't the material's own. The dipole is the whole cell's, and is positive where its positive end is on top. Numbers differ from state to state. Positions are those of the reacting atom, its ligands and their bonded neighbours, or of the atoms around a vacancy, with the vacuum along +z.", "each": [{"state": "the starting surface", "formula": "Ti₃₆H₁₂O₇₈", "bonded_neighbours_Å": {"Ti98": "O86 1.79, O110 1.94, O109 1.94, O119 1.94, O118 1.94"}, "bonds_that_tie_it_to_the_surface_Å": {"Ti98": [1.79, 1.94, 1.94, 1.94, 1.94]}, "bader_charges_e": {"Ti98": 2.33}, "gap_eV": {"r²SCAN+rVV10": 2.27, "HSE06-D3(BJ)": 3.43}, "band_edges_from_the_vacuum_eV": {"r²SCAN+rVV10": {"highest_filled": -7.53, "lowest_empty": -5.26}, "HSE06-D3(BJ)": {"highest_filled": -8.27, "lowest_empty": -4.84}}, "dipole_e_Å": -0.52, "positions_Å": "O86 2.40 1.74 12.84; Ti98 2.40 1.73 14.64; O109 0.49 1.84 14.97; O110 2.87 3.58 14.97; O118 1.93 -0.13 14.95; O119 4.31 1.62 14.95"}, {"state": "the surface with 1 Me₂amd on its Ti atom and 1 H on its O atoms", "formula": "Ti₃₆C₄H₂₂N₂O₇₈", "other_starts_relaxed_by_dft_lie_higher_by_eV": [0.06, 0.29], "bonded_neighbours_Å": {"Ti98": "O118 1.93, O109 1.93, O110 1.96, O119 1.97, O86 2.04, N127 2.07", "H142": "O121 0.96"}, "bonds_that_tie_it_to_the_surface_Å": {"Ti98": [1.93, 1.93, 1.96, 1.97, 2.04]}, "ligands'_bonds_to_metal_atoms_Å": ["Me₂amd: N127–Ti98 2.07, N131–Ti97 2.09"], "rise_from_its_starting_place_Å": 0.24, "bader_charges_e": {"Ti98": 2.34, "N127": -1.25, "N131": -1.26, "sum over the ligands": -0.39}, "gap_eV": {"r²SCAN+rVV10": 1.99, "HSE06-D3(BJ)": 2.89}, "dipole_e_Å": 0.37}, {"state": "the surface with 2 Me₂amd on its Ti atom and 2 H on its O atoms", "formula": "Ti₃₆C₈H₃₂N₄O₇₈", "other_starts_relaxed_by_dft_lie_higher_by_eV": [0.13, 0.22], "bonded_neighbours_Å": {"Ti98": "O109 1.93, O119 1.93, O110 2.05, O118 2.05, N144 2.15, N128 2.15", "H127": "O121 0.97", "H143": "O126 0.97"}, "bonds_that_tie_it_to_the_surface_Å": {"Ti98": [1.93, 1.93, 2.05, 2.05]}, "ligands'_bonds_to_metal_atoms_Å": ["Me₂amd: N128–Ti98 2.15, N132–Ti99 2.13", "Me₂amd: N144–Ti98 2.15, N148–Ti97 2.13"], "rise_from_its_starting_place_Å": 0.94, "bader_charges_e": {"Ti98": 2.3, "N128": -1.25, "N132": -1.25, "N144": -1.25, "N148": -1.25, "sum over the ligands": -0.91}, "gap_eV": {"r²SCAN+rVV10": 1.51, "HSE06-D3(BJ)": 2.41}, "band_edges_from_the_vacuum_eV": {"r²SCAN+rVV10": {"highest_filled": -4.91, "lowest_empty": -3.4}, "HSE06-D3(BJ)": {"highest_filled": -5.4, "lowest_empty": -2.99}}, "dipole_e_Å": 0.68, "positions_Å": "Ti97 0.11 -0.01 14.84; Ti98 2.40 1.73 15.58; Ti99 4.68 3.48 14.84; O109 0.53 1.89 15.13; O110 2.84 3.60 14.87; O118 1.95 -0.13 14.86; O119 4.26 1.57 15.13; O121 -1.90 2.58 16.13; O126 6.69 0.89 16.13; H127 -1.45 1.90 16.65; N128 2.53 2.99 17.31; C129 1.37 2.97 18.20; C130 3.57 3.73 17.67; C131 3.48 4.59 18.90; N132 4.71 3.71 16.96; C133 5.85 4.40 17.54; H134 1.63 2.57 19.19; H135 0.93 3.95 18.31; H136 0.61 2.32 17.77; H137 4.12 5.46 18.81; H138 2.46 4.93 19.06; H139 3.78 4.02 19.79; H140 5.95 4.21 18.61; H141 5.80 5.49 17.40; H142 6.77 4.03 17.08; H143 6.24 1.57 16.65; N144 2.27 0.47 17.31; C145 3.42 0.50 18.20; C146 1.22 -0.26 17.67; C147 1.30 -1.11 18.91; N148 0.08 -0.25 16.96; C149 -1.05 -0.95 17.54; H150 3.17 0.90 19.19; H151 4.19 1.14 17.76; H152 3.87 -0.49 18.31; H153 0.73 -2.03 18.77; H154 0.88 -0.59 19.77; H155 2.32 -1.38 19.14; H156 -0.99 -2.04 17.39; H157 -1.15 -0.76 18.61; H158 -1.97 -0.58 17.08"}, {"state": "H(Me₂amd)", "formula": "C₄H₁₀N₂", "other_starts_relaxed_by_dft_lie_higher_by_eV": [0.05], "bonded_neighbours_Å": {"H1": "N2 1.00"}, "bader_charges_e": {"H1": 0.39, "N6": -1.24}}]}, "notes_on_the_results": {"doubts": ["Binding on this face swings with the number of layers. On the bare slab, split water is bound about 0.1 eV (8%) more strongly than the mean for six and seven layers, and NH₃ within 2% of it. The slab's highest filled level lies in its lower half, about 0.3 eV inside the upper half's gap.", "In the surface with 2 Me₂amd on its Ti atom and 2 H on its O atoms the ligands come within 3.0 Å of their periodic images, so its energy is that of a crowded layer."]}, "run_times": ["r²SCAN+rVV10 relaxation in our DFT code, with the learned potential PET-MAD choosing the steps, 7 runs (126 to 158 atoms): 57 to 168 s each on 16 vCPUs (AMD EPYC, Intel Xeon).", "r²SCAN+rVV10 single point in our DFT code, with a search for lower electronic states, 7 runs (126 to 158 atoms): 87 to 448 s each on 16 vCPUs (AMD EPYC, Intel Xeon).", "search for low forms with the learned potential PET-MAD and D3(BJ), 6 runs (129 to 158 atoms): 2,097 to 6,318 s each on 16 vCPUs (AMD EPYC).", "search for low forms with the learned potential PET-MAD and D3(BJ) (126 atoms): 2,694 s on 32 vCPUs (AMD EPYC).", "rev-vdW-DF2 single point in our DFT code, with a search for lower electronic states, 3 runs (126 to 158 atoms): 41 to 100 s each on 16 vCPUs (AMD EPYC, AMD EPYC 9755).", "RPBE single point in our DFT code, with a search for lower electronic states, 3 runs (126 to 158 atoms): 26 to 77 s each on 16 vCPUs (AMD EPYC, Intel Xeon).", "HSE06-D3(BJ) single point in our DFT code, with a search for lower electronic states (126 atoms): 19 s on one H200.", "ωB97M-V single point in our DFT code, with a search for lower electronic states, 3 runs (126 to 158 atoms): 35 to 41 s each on one H100.", "HSE06-D3(BJ) single point in our DFT code, with a search for lower electronic states, 2 runs (142 to 158 atoms): 20 to 21 s each on one H100.", "search for a molecule's low forms with the learned potential OrbMol-v2 (16 atoms): 80 s on 8 vCPUs (AMD EPYC).", "r²SCAN+rVV10 relaxation of a molecule in our DFT code, with the learned potential OrbMol-v2 choosing the steps, 2 runs (16 atoms): 28 to 30 s each on 16 vCPUs (AMD EPYC).", "r²SCAN+rVV10 single point of a molecule in our DFT code, with a search for lower electronic states, 2 runs (16 atoms): 45 to 47 s each on 8 vCPUs (AMD EPYC).", "rev-vdW-DF2 single point of a molecule in our DFT code, with a search for lower electronic states (16 atoms): 47 s on 8 vCPUs (AMD EPYC).", "RPBE single point of a molecule in our DFT code, with a search for lower electronic states (16 atoms): 29 s on 8 vCPUs (AMD EPYC).", "HSE06-D3(BJ) single point of a molecule in our DFT code, with a search for lower electronic states (16 atoms): 27 s on 16 vCPUs (AMD EPYC).", "ωB97M-V single point of a molecule in our DFT code, with a search for lower electronic states (16 atoms): 129 s on 16 vCPUs (AMD EPYC)."]}